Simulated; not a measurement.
{"formula": "Sr2ZnSnSe5", "space_group": "Cmc2_1", "property": "relaxed structure and formation energy", "method": {"name": "r²SCAN+rVV10", "program": "dft"}, "notes": ["A learned potential took the relaxation's first steps, and DFT finished it. No distortion of lower symmetry was looked for, except any that an order of spins or orbitals brings, so the crystal may be unstable against one.", "The values with spin–orbit coupling rest on a further run, with no atom moved. All the others leave it out.", "The hull is built from a list of measured and predicted phases of these elements, in the same method. Most of those were relaxed by a learned potential and then loosely by DFT, which in a few left the potential's cell as it was.", "A label such as Sr1 counts that element's sites, in the structure's order.", "Our list of phases has no other structure of this formula, so none was compared."], "caution": "Some of these results are doubtful; see the notes after them.", "values": {"formation_energy_eV_per_atom": -1.356, "energy_above_hull_meV_per_atom": 37, "cohesive_energy_eV_per_atom": 3.86, "band_gap_eV": 0.26, "gap_is_direct": true, "least_direct_gap_eV": 0.26, "density_g_per_cm3": 5.35, "volume_Å3_per_atom": 26.02, "magnetic_order": "none", "formation_energy_with_spin_orbit_eV_per_atom": -1.353, "band_gap_with_spin_orbit_eV": 0.21, "least_direct_gap_with_spin_orbit_eV": 0.21, "dimensions_of_bonding": 3, "is_polar": true, "nearest_neighbours_Å": {"Zn–Se": 2.36, "Sn–Se": 2.63, "Sr–Se": 3.04}, "neighbours": {"Sr1": "8 Se at 3.04 to 3.65 Å", "Sr2": "8 Se at 3.05 to 3.54 Å", "Zn": "4 Se (1 at 2.36, 2 at 2.45 and 1 at 2.62 Å) [ZnSe₄, with angles of 98, 102, 112 and 120°]", "Sn": "6 Se at 2.63 to 2.79 Å [SnSe₆ octahedron, angles 85 to 95°]", "Se1": "2 Zn at 2.45 Å (112° apart), 1 Sn at 2.74 Å and 2 Sr at 3.50 and 3.54 Å", "Se2": "2 Sn at 2.76 Å (95° apart) and 3 Sr (1 at 3.13 and 2 at 3.23 Å)", "Se3": "1 Zn at 2.62 Å, 2 Sn at 2.79 Å and 3 Sr (1 at 3.28 and 2 at 3.65 Å)", "Se4": "1 Sn at 2.63 Å and 4 Sr (2 at 3.14 and 2 at 3.18 Å)", "Se5": "1 Zn at 2.36 Å and 4 Sr (2 at 3.04 and 2 at 3.05 Å)"}, "shortest_distances_of_other_pairs_Å": {"Zn–Sn": 3.63, "Sr–Zn": 3.92, "Sr–Sn": 3.98}, "lowest_mixture_of_other_formulas": [{"formula": "SrSe", "space_group": "Fm-3m", "share_of_atoms": 0.444, "formation_energy_eV_per_atom": -2.388, "structure_is_from": "the Materials Project"}, {"formula": "SnSe2", "space_group": "P-3m1", "share_of_atoms": 0.333, "formation_energy_eV_per_atom": -0.443, "structure_is_from": "the Materials Project"}, {"formula": "ZnSe", "space_group": "F-43m", "share_of_atoms": 0.222, "formation_energy_eV_per_atom": -0.828, "structure_is_from": "the Materials Project"}], "energy_above_that_mixture_meV_per_atom": 37}, "structure": {"cell": {"a": 4.078, "b": 18.066, "c": 12.714}, "sites": [["Sr", "4a", 0, 0.1036, 0], ["Sr", "4a", 0, 0.125, 0.3714], ["Zn", "4a", 0, 0.4392, 0.2437], ["Sn", "4a", 0, 0.2156, 0.6572], ["Se", "4a", 0, 0.0648, 0.6367], ["Se", "4a", 0, 0.2767, 1.0108], ["Se", "4a", 0, 0.3005, 0.3049], ["Se", "4a", 0, 0.3604, 0.6804], ["Se", "4a", 0, 0.4977, 0.9066]], "relaxed_in": "r²SCAN+rVV10", "before_relaxation": {"source": "a calculated one from the Alexandria database", "space_group": "Cmc2_1", "cell": {"a": 4.135, "b": 18.325, "c": 12.95}, "sites": [["Sr", "4a", 0, 0.0982, 0], ["Sr", "4a", 0, 0.1248, 0.3644], ["Zn", "4a", 0, 0.4349, 0.2355], ["Sn", "4a", 0, 0.2195, 0.646], ["Se", "4a", 0, 0.0678, 0.6277], ["Se", "4a", 0, 0.2715, 0.9986], ["Se", "4a", 0, 0.2973, 0.291], ["Se", "4a", 0, 0.3638, 0.6746], ["Se", "4a", 0, 0.4989, 0.8959]]}}, "notes_on_the_results": {"notes": ["With a gap as narrow as this crystal's, r²SCAN+rVV10 can put the wrong valley lowest, as it does in Ge.", "Through its 8 Se, Sr1 shares faces with 3 Sr, edges with 3 Sr, 2 Zn and 3 Sn, and corners with 4 Sr, 2 Zn and 3 Sn. Through its 8 Se, Sr2 shares faces with 3 Sr and 1 Sn, edges with 3 Sr and 2 Sn, and corners with 4 Sr, 5 Zn and 2 Sn. Through its 4 Se, Zn shares edges with 2 Sr and 2 Sn, and corners with 7 Sr and 2 Zn (Zn–Se–Zn 112°). Through its 6 Se, Sn shares a face with 1 Sr, edges with 5 Sr, 2 Zn and 2 Sn, and corners with 5 Sr.", "The formation energy is relative to fcc Sr (ferromagnetic in r²SCAN+rVV10, unlike the real metal; the moments lower that metal by about 8 meV per Sr atom), hcp Zn, grey Sn and trigonal Se.", "No moments survive from a start with parallel spins.", "The band gap is direct, at Γ.", "Spin–orbit coupling changes the gap by at most a third, and on average narrows the direct gaps by under a third of the least one, so the bands are taken not to be inverted by it.", "In r²SCAN+rVV10, a gap as narrow as this crystal's is often half the real one, or less."], "on_the_method": {"known_error": "On compounds with a large volume per atom in our tests, it missed measured formation enthalpies by 0.06 eV per atom and volumes by 1.7% on average. Its competing phases and elements may have used any of our builds. Put on one zero, their energies agreed within 0.13 meV per atom in nine of ten, but about one magnetic run in fifty ended in another state."}}, "run_times": {"relaxation_and_ground_state": ["The learned potential PET-MAD, first guess at the structure, which DFT may not use (18 atoms): 18 s on 4 vCPUs (AMD EPYC).", "r²SCAN+rVV10 single point, 4 runs (18 atoms): from 20 s (24 k-points, light settings) to 37 s (24 k-points, spin-polarised, light settings) on 4 vCPUs (AMD EPYC), summing to 2.0 min.", "r²SCAN+rVV10 single point (18 atoms, 80 k-points): 15 s on 16 vCPUs (AMD EPYC).", "r²SCAN+rVV10 relaxation (18 atoms, 81 k-points, 9 steps): 36 s on 16 vCPUs (AMD EPYC).", "r²SCAN+rVV10 single point with band energies, 2 runs (18 atoms, 80 k-points): 18 s (bands at 4 k-points) and 31 s (bands at 69 k-points) on 16 vCPUs (AMD EPYC).", "r²SCAN+rVV10+SOC single point with band energies, 2 runs (18 atoms, 24 k-points): 39 s (bands at 11 k-points) and 39 s (with a search for the band edges over many further k-points) on 16 vCPUs (AMD EPYC).", "Together these used 57 vCPU-minutes."]}}